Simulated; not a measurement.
{"formula": "SiAs4Se8", "space_group": "F-43m", "property": "vacancy", "of": {"defect": "Si vacancy", "charge": 0}, "method": {"name": "r²SCAN+rVV10 supercell, relaxed in a fixed cell", "program": "dft", "known_error": "In 25 pure metals the vacancy's energy was 0.3 eV from the measured one on average and up to 1.1 eV off, and five vacancies other than O's in compounds with a gap were 0.2 to 1.1 eV too low; no alloy or metallic compound was checked, and of magnetic compounds only two oxides, whose O vacancies were 0.3 and 0.9 eV too high."}, "notes": ["It is in a supercell of 65 atoms that repeats every 10.9 Å.", "In the compound the chemical potential of Si is at most its element's, and wherever it is lower, the vacancy costs less by as much.", "Only the neutral defect was calculated, though in a crystal with a gap a charged one may cost less."], "caution": "Some of these results are doubtful; see the notes after them.", "values": {"formation_energy_with_its_atom_put_in_its_element_eV": 2.15, "element_as": "Si (space group Fd-3m)", "change_of_net_moment_muB": 0.0}, "structure": {"cell": {"a": 10.911}, "sites": [["Si", "4a", 0, 0, 0], ["As", "16e", 0.3853, 0.3853, 0.3853], ["Se", "16e", 0.1207, 0.1207, 0.1207], ["Se", "16e", 0.6193, 0.6193, 0.6193]], "relaxed_in": "r²SCAN+rVV10", "starting_structure": "a calculated one from the Open Quantum Materials Database"}, "ground_state": {"method": "r²SCAN+rVV10", "program": "dft", "energy_above_hull_meV_per_atom": 49, "magnetic_order": "none"}, "notes_on_the_results": {"notes": ["With no atom moved, it would take 4.38 eV in a run without spin, and perhaps far less with spin.", "Relaxing moves the nearest atoms: 4 Se by between 0.97 Å inwards and 0.14 Å outwards. That counts only the distance from the site, and the whole move is up to 1.48 Å. The distances that shorten by 0.4 Å or more, to under 3.6 Å, are 2 Se–Se from 3.72 to 2.36 Å.", "The crystal's gap in r²SCAN+rVV10 is 0.70 eV, and the vacancy leaves no level deep in it, and no free electrons or holes.", "A learned potential (PET-OMat) gave DFT its first guess. It also pushed the atoms around this vacancy to look for other minima, and the lowest that it reached in that way led DFT to a higher form. Three further starting structures for DFT had a new bond or two between the vacancy's anions, or one anion moved into the empty site. One of the second kind gave the lowest form. Also relaxed: the same site from a pushed guess, 0.09 eV higher (its largest move is Se's 2.15 Å and its shortest new contact is Se–Se at 2.36 Å); the same site from a starting structure with bonded anions, 0.40 eV higher (its largest move is Se's 0.81 Å and its shortest new contact is Se–Se at 2.38 Å); the same site from its first guess, 0.48 eV higher (its largest move is As's 0.23 Å); the same site from a starting structure with bonded anions, 0.60 eV higher.", "The remaining notes are on the crystal's structure and ground state.", "At its size, the gap in r²SCAN+rVV10 is typically 20 to 40% too narrow, by our tests, and can be under half the real one."]}, "run_times": {"this_property": ["The learned potential PET-OMat, relaxations of a supercell with a vacancy (64 atoms, 1 defect position): 68 s on 16 vCPUs (AMD EPYC).", "r²SCAN+rVV10 relaxation in a fixed cell, 6 runs (3×3×3 k-mesh): from 97 s (64 atoms, 8 steps) to 5.4 min (64 atoms, 16 steps) on 16 vCPUs (AMD EPYC), summing to 21 min.", "r²SCAN+rVV10 single point, 13 runs (64 atoms): from 44 s (3×3×3 k-mesh) to 4.5 min (3×3×3 k-mesh, spin-polarised) on 16 vCPUs (AMD EPYC), summing to 35 min.", "r²SCAN+rVV10 single point, 2 runs (13 atoms): 34 s (135 k-points) and 38 s (225 k-points) on 4 vCPUs (Intel Xeon 6975P-C).", "Together these used 15 vCPU-hours.", "Its runs, timed or not, include those on the perfect crystal, but not any shared ones behind its element's energy."]}}